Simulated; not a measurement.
{"formula": "Ir2Si", "space_group": "Pnma", "property": "Bader charges", "method": {"name": "r²SCAN, with Bader's analysis of the density", "program": "our DFT code", "known_error": "In our tests on over 100 crystals, our DFT code's and VASP's mean charges of an element differed by 0.01 e in the median, and by about 0.3 e at most, in perchlorates, where our DFT code's match a calculation with all the electrons."}, "notes": ["Sites are numbered by element in the order of the structure's list, and are given only where an element's atoms differ by 0.05 e or more.", "A Bader charge is not an oxidation state: in a salt it's usually smaller, and in an alloy it also counts how the atoms share the space.", "Our own script averages the atoms' charges, and gives any maximum of the density on a bond between two like atoms of a non-metal or metalloid to those atoms.", "Electrons between the atoms, as in an electride, count as an atom's unless the density has a maximum there.", "The values leave out spin–orbit coupling.", "The remaining notes are on the crystal's structure and ground state.", "A real form can lie above another if it is made at high pressure or temperature. DFT can also misrank two forms, as r²SCAN puts rutile above anatase, and hcp Co above bcc."], "caution": "The crystal's structure or ground state is in some doubt; see the notes after the results.", "structure": {"cell": {"a": 5.281, "b": 3.985, "c": 7.669}, "sites": [["Ir", "4c", 0.0232, 0.25, 0.2], ["Ir", "4c", 0.1603, 0.25, 0.574], ["Si", "4c", 0.2064, 0.25, 0.8989]], "relaxed_in": "r²SCAN", "starting_structure": "a calculated one from the Materials Project"}, "values": {"mean_charges_e": {"Ir": -0.78, "Si": 1.57}, "charges_of_unlike_sites_e": {"Ir1": -0.72, "Ir2": -0.85}, "mean_basin_volumes_Å3": {"Ir": 16.5, "Si": 7.4}}, "ground_state": {"method": "r²SCAN", "program": "our DFT code", "energy_above_hull_meV_per_atom": 75, "magnetic_order": "none"}, "notes_on_the_results": {"notes": ["The remaining notes are on the crystal's structure and ground state.", "Another structure of this formula, one from Alexandria in space group Fm-3m, lies 43 meV per atom below the crystal."]}, "run_times": {"this_property": ["Our DFT code, r²SCAN single point with Bader charges (12 atoms, 560 k-points): 79 s on 4 vCPUs (Intel Xeon)."]}}